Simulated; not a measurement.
{"formula": "La3Pt4Ga2", "space_group": "C2/m", "property": "surface energy and work function", "of": {"face": "(2 0 -1)", "termination": "La, with Pt at 0.42 Å beneath it as cut"}, "method": {"name": "r²SCAN on a slab", "program": "dft"}, "notes": ["The cut breaks 21.8 La–Pt (3.15 to 3.57 Å), 8.2 Pt–Pt (2.87 to 3.01 Å), 5.5 La–Ga (3.27 Å) and 2.7 La–La (3.59 Å) bonds per nm², for the two new faces together.", "The slab is bare and stoichiometric. A learned potential (PET-OMat) chose its cut and starting positions, from which r²SCAN relaxed it.", "The values leave out spin–orbit coupling."], "caution": "Some of these results are doubtful; see the notes after them.", "structure": {"cell": {"a": 11.215, "b": 4.348, "c": 8.933, "beta": 113.69}, "sites": [["La", "2a", 0, 0, 0], ["La", "4i", 0.3644, 0, 0.3052], ["Pt", "4i", 0.0926, 0, 0.416], ["Pt", "4i", 0.2894, 0, 0.9253], ["Ga", "4i", 0.3352, 0, 0.6653]], "relaxed_in": "r²SCAN", "starting_structure": "a calculated one from the Alexandria database", "slab": {"atoms": 27, "thickness_A": 16.3, "surface_cell": {"a": 4.35, "b": 8.7, "gamma": 75.5}}}, "values": {"surface_energy_J_per_m2": null, "work_function_eV": null}, "ground_state": {"method": "r²SCAN", "program": "dft", "energy_above_hull_meV_per_atom": 18, "magnetic_order": "none"}, "notes_on_the_results": {"notes": ["More than 3.5 Å below the face, neighbouring atoms move 0.5 Å against each other as the slab relaxes, so it may no longer be a piece of this crystal. So its figures are unreliable, and none is given as a value.", "The remaining notes are on the crystal's structure and ground state.", "Learned potentials relaxed some other structures of this formula and put them higher, and DFT didn't calculate them, so one may still be lower."], "on_the_method": {"known_error": "None applies, since it gives no value."}}, "run_times": {"this_property": ["The learned potential PET-OMat, first guess at the structure, which DFT may not use (9 atoms): 9 s on 4 vCPUs (AMD EPYC).", "The learned potential PET-OMat, screening and relaxations of candidate slabs, 3 runs (at most 112 atoms): from 38 s (1 face) to 4.8 min (15 faces) on 16 vCPUs (AMD EPYC), summing to 6.8 min.", "r²SCAN relaxation in a fixed cell, 3 runs (cell with vacuum): from 18 s (18 atoms, 81 k-points, 5 steps) to 2.0 min (45 atoms, 20 k-points, 7 steps) on 16 vCPUs, summing to 3.8 min.", "r²SCAN single point, 6 runs: from 35 s (45 atoms, 35 k-points, cell with vacuum) to 87 s (27 atoms, 91 k-points, cell with vacuum) on 16 vCPUs, summing to 5.1 min.", "Together these used 4.2 vCPU-hours.", "These runs were for 3 cuts of its faces together."]}}